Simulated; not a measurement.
{"formula": "Cs2BaV2O7", "space_group": "R-3m", "property": "relaxed structure and formation energy", "method": {"name": "r²SCAN", "program": "dft", "known_error": "On oxides and halides in our tests, it missed measured formation enthalpies by 0.07 eV per atom and volumes by 1% on average. Its competing phases and elements may have used any of our builds. Put on one zero, their energies agreed within 0.13 meV per atom in nine of ten, but about one magnetic run in fifty ended in another state."}, "notes": ["A learned potential took the relaxation's first steps, and DFT finished it. No distortion of lower symmetry was looked for, except any that an order of spins or orbitals brings, so the crystal may be unstable against one.", "The hull is built from a list of measured and predicted phases of these elements, in the same method. Most of those were relaxed by a learned potential and then loosely by DFT, which in a few left the potential's cell as it was.", "In our tests the cohesive energies of 22 transition metals missed by 0.4 eV per atom on average, and a compound carries its elements' errors in proportion.", "A label such as O1 counts that element's sites, in the structure's order.", "The formation energy is relative to bcc Cs, bcc Ba, bcc V and O₂ molecules.", "Our list of phases has no other structure of this formula, so none was compared.", "In a chromate or an alkali metal's vanadate, the gap in r²SCAN can be too wide, as four were by 15 to 23% in our tests."], "values": {"formation_energy_eV_per_atom": -2.697, "energy_above_hull_meV_per_atom": 45, "cohesive_energy_eV_per_atom": 5.42, "band_gap_eV": 3.9, "gap_is_direct": false, "least_direct_gap_eV": 3.97, "density_g_per_cm3": 3.6, "volume_Å3_per_atom": 23.73, "magnetic_order": "none", "dimensions_of_bonding": 3, "is_polar": false, "nearest_neighbours_Å": {"V–O": 1.69, "Ba–O": 2.64, "Cs–O": 3.31}, "neighbours": {"Cs": "9 O (6 at 3.31 and 3 at 3.53 Å)", "Ba": "6 O at 2.64 Å [BaO₆ octahedron]", "V": "4 O (3 at 1.69 and 1 at 1.79 Å) [VO₄ tetrahedron]", "O1": "2 V at 1.79 Å (180° apart)", "O2": "1 V at 1.69 Å, 1 Ba at 2.64 Å and 3 Cs (2 at 3.31 and 1 at 3.53 Å)"}, "shortest_distances_of_other_pairs_Å": {"V–V": 3.57, "Cs–V": 3.72}, "lowest_mixture_of_other_formulas": [{"formula": "Cs5V3O10", "space_group": "P4_12_12", "share_of_atoms": 0.5, "formation_energy_eV_per_atom": -2.503, "structure_is_by_analogy": true}, {"formula": "Ba3V2O8", "space_group": "R-3m", "share_of_atoms": 0.361, "formation_energy_eV_per_atom": -3.145, "structure_is_from": "the Materials Project"}, {"formula": "CsVO3", "space_group": "Pbcm", "share_of_atoms": 0.139, "formation_energy_eV_per_atom": -2.556, "structure_is_from": "the Materials Project"}], "energy_above_that_mixture_meV_per_atom": 45}, "structure": {"cell": {"a": 6.57, "c": 22.858}, "sites": [["Cs", "6c", 0, 0, 0.259], ["Ba", "3a", 0, 0, 0], ["V", "6c", 0, 0, 0.4218], ["O", "3b", 0, 0, 0.5], ["O", "18h", 0.1395, 0.8605, 0.6031]], "relaxed_in": "r²SCAN", "before_relaxation": {"source": "a calculated one from the Alexandria database", "space_group": "R-3m", "cell": {"a": 6.653, "c": 23.305}, "sites": [["Cs", "6c", 0, 0, 0.2571], ["Ba", "3a", 0, 0, 0], ["V", "6c", 0, 0, 0.422], ["O", "3b", 0, 0, 0.5], ["O", "18h", 0.1406, 0.8594, 0.6029]]}}, "notes_on_the_results": {"notes": ["Through its 6 O, Ba shares corners with 6 V. Through its 4 O, V shares corners with 3 Ba and 1 V (V–O–V 180°). That count leaves out Cs.", "No moments survive from a start with parallel spins.", "The band gap is indirect, from Γ to the zone-boundary point k = (0, 0.5, 1). The least direct gap lies at Γ. Here k is in the reciprocal axes of the conventional cell."]}, "run_times": {"relaxation_and_ground_state": ["The learned potential PET-OMat, first guess at the structure, which DFT may not use (12 atoms): 7 s on 4 vCPUs (AMD EPYC).", "r²SCAN single point, 2 runs (12 atoms): 19 s (36 k-points, spin-polarised) and 20 s (196 k-points) on 4 vCPUs (Intel Xeon).", "r²SCAN relaxation (12 atoms, 36 k-points, 5 steps): 22 s on 4 vCPUs (Intel Xeon).", "r²SCAN single point with band energies, 2 runs (12 atoms, 36 k-points): 15 s (bands at 19 k-points) and 25 s (bands at 40 k-points) on 4 vCPUs (Intel Xeon).", "Together these used 7.2 vCPU-minutes."]}}